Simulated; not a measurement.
{"formula": "LaCo2Al10", "space_group": "Cmcm", "property": "relaxed structure and formation energy", "method": {"name": "r²SCAN", "program": "dft", "known_error": "On alloys and other crystals with few anions or none in our tests, it missed measured formation enthalpies by 0.05 eV per atom and volumes by 1.5% on average. Its competing phases and elements may have used any of our builds. Put on one zero, their energies agreed within 0.13 meV per atom in nine of ten, but about one magnetic run in fifty ended in another state."}, "notes": ["A learned potential took the relaxation's first steps, and DFT finished it. No distortion of lower symmetry was looked for, except any that an order of spins or orbitals brings, so the crystal may be unstable against one.", "The hull is built from a list of measured and predicted phases of these elements, in the same method. Most of those were relaxed by a learned potential and then loosely by DFT, which in a few left the potential's cell as it was.", "In our tests the cohesive energies of 22 transition metals missed by 0.4 eV per atom on average, and a compound carries its elements' errors in proportion.", "The states at the Fermi level are averaged over about 0.1 eV.", "A label such as Al1 counts that element's sites, in the structure's order.", "The formation energy is relative to double hcp La, ferromagnetic fcc Co (lower in r²SCAN than its usual form) and fcc Al.", "Our list of phases has no other structure of this formula, so none was compared.", "r²SCAN puts the magnetic metals Cr, Fe and Co too low in energy beside many of their compounds, so one that has been made can seem unstable, most of all where that element is among its competing phases. In our tests, the formation energies of CoSb, Co₂P, Zr₂Co, HfCo₂, FeGe, FeSi and Cr₃Si lay about 0.1 to 0.2 eV per atom above measured ones, but those of Pt's alloys with Cr or Fe (CrPt₃, FePt, FePt₃ and Fe₃Pt) lay about as far below."], "values": {"formation_energy_eV_per_atom": -0.362, "energy_above_hull_meV_per_atom": 24, "cohesive_energy_eV_per_atom": 4.15, "band_gap_eV": 0.0, "states_at_fermi_level_per_eV_per_atom": 0.32, "unenhanced_sommerfeld_coefficient_mJ_per_K2_per_mol_of_atoms": 0.76, "density_g_per_cm3": 4.28, "volume_Å3_per_atom": 15.72, "magnetic_order": "none", "dimensions_of_bonding": 3, "is_polar": false, "nearest_neighbours_Å": {"Co–Al": 2.53, "Al–Al": 2.59, "La–Al": 3.14}, "neighbours": {"La": "16 Al at 3.14 to 3.57 Å and 4 Co at 3.42 Å", "Co": "10 Al at 2.53 to 2.73 Å and 2 La at 3.42 Å [icosahedron]", "Al1": "2 Co at 2.56 Å, 8 Al (2 at 2.67, 4 at 2.77 and 2 at 2.82 Å) and 2 La at 3.28 Å [distorted icosahedron]", "Al2 and Al5": "2 Co at 2.53 to 2.56 Å, 8 Al at 2.59 to 2.86 Å and 2 La at 3.17 to 3.57 Å [distorted icosahedron]", "Al3": "8 Al at 2.59 to 3.02 Å, 2 Co at 2.63 Å and 1 La at 3.16 Å", "Al4": "9 Al at 2.63 to 3.02 Å, 2 Co at 2.73 Å and 1 La at 3.14 Å"}, "lowest_mixture_of_other_formulas": [{"formula": "LaCo2Al9", "space_group": "P6/mmm", "share_of_atoms": 0.671, "formation_energy_eV_per_atom": -0.418, "structure_is_from": "Alexandria"}, {"formula": "Co2Al9", "space_group": "P2_1/c", "share_of_atoms": 0.231, "formation_energy_eV_per_atom": -0.283, "structure_is_from": "the Materials Project"}, {"formula": "La3Al11", "space_group": "Immm", "share_of_atoms": 0.098, "formation_energy_eV_per_atom": -0.414, "structure_is_from": "the Materials Project"}], "energy_above_that_mixture_meV_per_atom": 24}, "structure": {"cell": {"a": 8.913, "b": 10.204, "c": 8.986}, "sites": [["La", "4c", 0, 0.122, 0.25], ["Co", "8d", 0.25, 0.25, 0], ["Al", "8e", 0.2281, 0, 0], ["Al", "8f", 0, 0.1627, 0.5997], ["Al", "8f", 0, 0.3779, 0.0525], ["Al", "8g", 0.1476, 0.6266, 0.25], ["Al", "8g", 0.2315, 0.3626, 0.25]], "relaxed_in": "r²SCAN", "before_relaxation": {"source": "a guess, made by putting other elements into a known structure and scaling its cell", "space_group": "Cmcm", "cell": {"a": 8.967, "b": 10.187, "c": 9.016}, "sites": [["La", "4c", 0, 0.1227, 0.25], ["Co", "8d", 0.25, 0.25, 0], ["Al", "8e", 0.2303, 0, 0], ["Al", "8f", 0, 0.1615, 0.5991], ["Al", "8f", 0, 0.3757, 0.0468], ["Al", "8g", 0.1485, 0.6296, 0.25], ["Al", "8g", 0.2269, 0.3605, 0.25]]}}, "notes_on_the_results": {"notes": ["No lower state came from starting with parallel or opposed spins."]}, "run_times": {"relaxation_and_ground_state": ["The learned potential PET-OMat, first guess at the structure, which DFT may not use (26 atoms): 10 s on 4 vCPUs (AMD EPYC).", "r²SCAN single point (26 atoms, 32 k-points, spin-polarised): 32 s on 4 vCPUs (AMD EPYC).", "r²SCAN single point, 10 runs: from 8 s (26 atoms, 96 k-points, light settings) to 26 s (52 atoms, 48 k-points, spin-polarised, light settings) on 16 vCPUs (AMD EPYC), summing to 2.7 min.", "r²SCAN relaxation, 2 runs (26 atoms): 18 s (108 k-points, 5 steps) and 20 s (240 k-points, 3 steps) on 16 vCPUs (AMD EPYC).", "r²SCAN single point with band energies (26 atoms, 128 k-points, bands at 103 k-points): 14 s on 16 vCPUs (AMD EPYC).", "Together these used 60 vCPU-minutes."]}}